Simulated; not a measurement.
{"formula": "C15H12Cl2N2O2", "space_group": "P-1", "property": "refractive index and optical absorption", "method": {"name": "r²SCAN+rVV10 by independent particles, moved to HSE06's gap, without excitons, local fields, phonons or spin–orbit coupling", "program": "dft", "known_error": "In our tests on three crystals of molecules or rare-gas atoms the refractive index was 6 to 9% too high, partly because their relaxed cells are denser than the measured ones."}, "notes": ["Local fields, which are strong in a molecule or a molecular ion, would lower the index most along its bonds, and can halve the birefringence, though they hardly changed a carbonate's.", "The onsets rest on HSE06's gap, which is too narrow in such crystals, and leave out excitons, which lower a real edge and so take back much of that error, or reverse it. In our two tests, that gap lay 0.3 and 0.4 eV above the measured edge of absorption.", "Coordinates of k are in the reciprocal axes of the conventional cell.", "The remaining notes are on the crystal's structure and ground state.", "In a crystal of molecules, the gap in r²SCAN+rVV10 was typically 35 to 45% narrower than by G₀W₀ in our tests."], "structure": {"cell": {"a": 7.079, "b": 7.78, "c": 13.465, "alpha": 79.33, "beta": 78.22, "gamma": 70.57}, "sites": [["C", "2i", 0.1063, 0.0946, 0.1963], ["C", "2i", 0.1142, 1.0006, 0.117], ["C", "2i", 0.1322, 0.1238, 0.3704], ["C", "2i", 0.1551, 1.0033, 0.2915], ["C", "2i", 0.1695, 0.8098, 0.1326], ["C", "2i", 0.2158, 0.8091, 0.3053], ["C", "2i", 0.2194, 0.7143, 0.2263], ["C", "2i", 0.2366, 0.306, 0.6954], ["C", "2i", 0.2421, 0.3862, 0.7776], ["C", "2i", 0.2924, 0.0333, 0.6091], ["C", "2i", 0.3001, 0.1147, 0.6961], ["C", "2i", 0.3072, 0.5264, 0.4173], ["C", "2i", 0.3089, 0.2734, 0.8646], ["C", "2i", 0.3664, 0.007, 0.7854], ["C", "2i", 0.3709, 0.0836, 0.8697], ["H", "2i", 0.0637, 0.243, 0.1859], ["H", "2i", 0.0758, 0.0761, 0.044], ["H", "2i", 0.1745, 0.7335, 0.0718], ["H", "2i", 0.1785, 0.4858, 0.4089], ["H", "2i", 0.1771, 0.3931, 0.6293], ["H", "2i", 0.192, 0.5341, 0.7742], ["H", "2i", 0.2577, 0.5661, 0.2383], ["H", "2i", 0.281, 0.899, 0.4625], ["H", "2i", 0.3345, 0.4901, 0.4961], ["H", "2i", 0.3477, 0.8834, 0.6138], ["H", "2i", 0.4219, -0.0047, 0.9373], ["H", "2i", 0.4426, 0.4583, 0.3664], ["O", "2i", 0.0396, 0.2886, 0.3594], ["O", "2i", 0.2661, 0.7214, 0.3974], ["N", "2i", 0.2206, 0.1335, 0.5297], ["N", "2i", 0.224, 0.0389, 0.4544], ["Cl", "2i", 0.3144, 0.3706, 0.9695], ["Cl", "2i", 0.4429, 0.7687, 0.7963]], "relaxed_in": "r²SCAN+rVV10", "starting_structure": "a measured one from the Crystallography Open Database"}, "values": {"refractive_index_at_long_wavelengths": 1.88, "electronic_permittivity": 3.55, "refractive_index_at_589_nm": 1.99, "refractive_index_at_589_nm_by_polarisation": {"at 23° from a": 1.55, "nearly perpendicular to the ac plane": 1.97, "at 13° from c": 2.36}, "birefringence_at_long_wavelengths": 0.635, "birefringence_at_589_nm": 0.812, "abbe_number": 9.5, "onset_of_direct_absorption_at_1_per_μm_eV": 3.47, "onset_above_band_gap_eV": 0.0, "onset_of_direct_absorption_at_10_per_μm_eV": 3.5, "direct_absorption_at_589_nm_per_μm": 0, "efficiency_of_an_ideal_solar_cell_0.5_μm_thick_by_direct_absorption_percent": 1.4}, "ground_state": {"method": "r²SCAN+rVV10", "program": "dft", "energy_above_hull_meV_per_atom": 336, "magnetic_order": "none"}, "notes_on_the_results": {"notes": ["Every transition is moved up by 0.75 eV, which makes the least direct gap 3.47 eV, as in HSE06. That is also its band gap.", "The transition across r²SCAN+rVV10's least direct gap, at a point near k = (0.52, 0.03, 0.28), is weak: its Kane energy 2|p|²/m is 0.25 eV, as a mean over polarisations. The first transition at that point whose mean Kane energy is 1 eV or more lies 0.12 eV higher. But absorption is strong just above that gap, so the transition across the least direct gap doesn't describe the edge.", "Some polarisation reaches 1 per μm at 3.47 eV, and at 3.77 eV all of them do, a spread of 0.30 eV. The first polarisation lies at 14° from c and the last at 32° from a, 81° apart.", "Up to 10 eV, the mean ε₂, smoothed by 0.1 eV, has peaks of 8.3 at 3.6 eV, 3.2 at 4.9 eV, 4.3 at 5.7 eV and 1.5 at 7.1 eV.", "The remaining notes are on the crystal's structure and ground state.", "Its volume ends 7% smaller than in the measured structure from which it began. The calculation leaves out thermal and zero-point expansion."]}, "run_times": {"this_property": ["HSE06 single point with band energies (66 atoms, 18 k-points, bands at 8 k-points): 41 s on 32 vCPUs (Intel Xeon).", "r²SCAN+rVV10 single point with independent-particle optics (66 atoms, 24 k-points, 12-point k-mesh for the optics, 270 bands, k·p interpolation between the k-points): 43 s on 16 vCPUs (AMD EPYC).", "r²SCAN+rVV10 single point with independent-particle optics (66 atoms, 24 k-points, 1 k-point for the optics, 93 empty bands): 23 s on 16 vCPUs (AMD EPYC).", "Together these used 39 vCPU-minutes."]}}